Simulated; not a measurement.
{"formula": "As2Se3", "space_group": "P2_1/c", "property": "point defect", "of": {"defect": "F on Se's site", "site": ["Se", "4e", 0.1291, 0.6195, 0.5972]}, "method": {"name": "DD-RSH-CAM supercell at one k-point, with the atoms relaxed from where r²SCAN+rVV10 left them after a search in PBEsol, and corrected for its size, with r²SCAN+rVV10's changes of energy in a larger supercell of 120 atoms", "program": "VASP 6.6.1, with our DFT code for the band gap and the permittivities, and pydefect 0.10.1 for the correction", "known_error": "Seventeen donors' levels were 0.19 eV from measured ones on average, but the six deeper than 0.1 eV were 0.4 off and the worst 1.7; those tests had no larger supercell and no relaxation in the hybrid."}, "notes": ["Only the nearest neighbours are listed, so longer bonds may be left out. An element's sites are numbered in the order in which the structure lists them.", "The remaining notes are on the crystal's structure and ground state.", "The gap in r²SCAN+rVV10 is typically 20 to 30% too narrow, by our tests."], "structure": {"cell": {"a": 4.327, "b": 10.001, "c": 12.799, "beta": 109.23}, "sites": [["As", "4e", 0.1074, 0.1756, 0.4892], ["As", "4e", 0.374, 0.1972, 0.7646], ["Se", "4e", 0.1291, 0.6195, 0.5972], ["Se", "4e", 0.3164, 0.0914, 0.3468], ["Se", "4e", 0.4409, 0.7022, 0.3782]], "relaxed_in": "r²SCAN+rVV10", "starting_structure": "a measured one from the Crystallography Open Database"}, "values": {"host_band_gap_eV": 2.26, "stable_charges": [1, 0, -1], "transition_levels": [{"charges": "+1/0", "above_valence_band_eV": 1.13, "below_conduction_band_eV": 1.13}, {"charges": "0/-1", "above_valence_band_eV": 1.54, "below_conduction_band_eV": 0.72}], "capture_of_a_carrier": {"charge_before": 0, "captures": "hole", "zero_phonon_line_eV": 1.13, "relaxation_energy_eV": 0.58, "mean_phonon_energy_meV": 16, "huang_rhys_factor": 36.5, "classical_barrier_to_nonradiative_capture_eV": 0.13, "emission_peak_if_radiative_eV": 0.55, "emission_width_at_300_K_eV": 0.41}}, "ground_state": {"method": "r²SCAN+rVV10", "program": "our DFT code", "energy_above_hull_meV_per_atom": 0, "magnetic_order": "none"}, "notes_on_the_results": {"notes": ["Charges from +1 to −1 were calculated, in a supercell of 60 atoms whose images lie 10.0 Å apart. There, at one mean-value k-point, away from Γ, VASP relaxed 29 defect structures with PBEsol, and then, with r²SCAN+rVV10, the best at each charge that the defect held. A relaxation stops, often at its first step in the second functional, once it is predicted to gain under 4 meV more in the first or 8 meV in the second, and that gain is counted. One that runs out of steps may have up to 50 meV left. The size correction (after Kumagai and Oba) uses a static permittivity of 7.4 to 14.9 by axis. Each of three sites of Se had its own search through the charges. The numbers here are for the site Se1, on which the defect costs least in r²SCAN+rVV10, to within 0.05 eV, at a charge of 0.", "VASP then relaxed the perfect cell and three of the defect's structures in DD-RSH-CAM, on the same lattice but without dispersion forces. The perfect cell's atoms moved by up to 0.06 Å, which gained 0.39 eV, and the defect's structures were given the same moves beforehand. The valence-band top is the perfect cell's highest level, moved by r²SCAN's step from its k-point to the true top. The gap of 2.26 eV is DD-RSH-CAM's by our DFT code on r²SCAN's structure, plus the 0.14 eV by which relaxing widened it at the cell's k-point. DD-RSH-CAM's share of exact exchange falls from 100% at short range to 11% at long range, which is the inverse of the crystal's electronic permittivity, and is half way between at 0.4 Å.", "With r²SCAN+rVV10, VASP also relaxed the states that are stable or nearly so in a larger supercell, of 120 atoms whose images lie 15.7 Å apart, and corrected them likewise. That changed their energies by +0.03 eV at +1, +0.02 eV at 0 and +0.09 eV at −1. DD-RSH-CAM wasn't run in that cell, and its energies at those charges are given the same changes.", "As the Fermi level rises through the gap, the defect's charge goes from +1 to 0, then −1. (+1/0) lies 1.13 eV above the valence-band top and 1.13 eV below the conduction-band bottom. (0/−1) lies 1.54 eV above the valence-band top and 0.72 eV below the conduction-band bottom.", "Counting from the valence-band top, the study from r²SCAN+rVV10's energies, in HSE06's gap of 2.0 eV, has (+1/0) at 0.96 eV; (0/−1) at 1.22 eV. That puts (+1/0) 1.04 eV and (0/−1) 0.78 eV below HSE06's conduction-band bottom.", "At a charge of +1, it has 1 As at 1.75 Å, where Se had 2 As at 2.36 to 2.39 Å (of which 1 As is now 3.41 Å away), and lies 0.7 Å off the site, and one As atom has moved 0.8 Å away from the defect's site. At a charge of 0, with one unpaired electron and 72% of the atoms' spin on one As, it has 1 As at 1.75 Å, where Se had 2 As at 2.36 to 2.39 Å (of which 1 As is now 2.94 Å away), and lies 0.7 Å off the site. At a charge of −1, it has 1 As at 1.76 Å, where Se had 2 As at 2.36 to 2.39 Å (of which 1 As is now 3.10 Å away), and lies 1.4 Å off the site, and one As atom has moved 1.5 Å towards the defect's site.", "The defect's own relaxation in DD-RSH-CAM gained 0.05 eV at +1, 0.03 eV at 0 and 0.07 eV at −1.", "At a charge of 0 the defect can capture a hole from the valence-band top, which frees 1.13 eV. The atoms then move, by 8.5 amu^½ Å in mass-weighted distance, and give 0.58 eV to phonons, so the emission peaks at 0.55 eV. Of that relaxation, 0.08 eV is the correction for the cell's size, mostly for the ions' polarisation beyond it. The motion and its forces are only those within the cell. By the forces that set off that motion, the phonons' mean energy is 16 meV, and so the Huang–Rhys factor is 36. That makes the band 0.23 eV wide at half its height in the cold, and 0.41 eV at 300 K. The two states' parabolas cross 0.13 eV up, which is the classical barrier to capture without light. Any error in DD-RSH-CAM's gap passes into these energies. Stiff modes rule the phonons' mean energy, so the Huang–Rhys factor is a lower bound. This hybrid's light wasn't checked against measurement.", "The levels on the other sites are only for information, and are from r²SCAN+rVV10's energies in the first supercell, counted from HSE06's valence-band top. On Se3 it costs 0.09 eV more in mid-gap, and has (+1/0) at 0.97 eV; (0/−1) at 1.37 eV. On Se2 it costs 0.05 eV more in mid-gap, and has (+1/−1) at 0.91 eV."]}, "run_times": {"this_property": ["Our DFT code, r²SCAN DFPT permittivity and Born charges with their ground state (20 atoms, 45 k-points, 140-point k-mesh for the density and further k-points of its own for the field's response): 11 s on one H100 GPU.", "Our DFT code, RPA@r²SCAN dielectric matrix at one q-point with its ground state (20 atoms, 2 k-points, 2,181 empty bands, 100 eV screening cutoff): 1.7 min on 16 vCPUs (AMD EPYC).", "Our DFT code, DD-RSH-CAM single point (20 atoms, 45 k-points): 6.4 min on 32 vCPUs (AMD EPYC).", "Our DFT code, DD-RSH-CAM's screened stand-in single point with band energies (20 atoms, 45 k-points, bands at 9 k-points): 8.1 min on 32 vCPUs (AMD EPYC).", "Our DFT code, r²SCAN single point (20 atoms, 20 k-points): 11 s on 4 vCPUs (AMD EPYC).", "Our DFT code, r²SCAN single point (20 atoms, 84 k-points): 28 s on 16 vCPUs (Intel Xeon).", "Our DFT code, r²SCAN single point with band energies, 4 runs (20 atoms): from 7 s (48 k-points, bands at 4 k-points) to 19 s (20 k-points, bands at 61 k-points) on 16 vCPUs, summing to 57 s.", "Our DFT code, HSE06 single point with band energies (20 atoms, 24 k-points, bands at 6 k-points): 3.5 min on 32 vCPUs (AMD EPYC).", "Our DFT code, r²SCAN DFPT Γ-point phonons, permittivity and Born charges with their ground state (20 atoms, 45 k-points, 140-point k-mesh for the density and further k-points of its own for the field's response): 4.2 min on 16 vCPUs (AMD EPYC).", "pydefect, finite-size charge corrections, 35 runs: 2 to 4 s each on 4 vCPUs, summing to 81 s.", "Its runs, timed or not, include those on the perfect crystal, and the semilocal search for the defect's structures."]}}